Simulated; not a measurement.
{"material": "amorphous SiO₂/largely crystalline HfO₂ with an oxide layer of 75% Ga and 25% W", "family": "dipole layers between amorphous silica and largely crystalline hafnia", "design": {"dopant": "W", "codopant": "Ga", "share": 75}, "added_cations_1e14_per_cm2": {"Ga": 5.44, "W": 1.81}, "method": "Learned potentials made this structure. NEP89 quenched the two films, and PET-MAD relaxed them, and then, with every mass set to 25 u, melted the middle of the stack at 5000 K, held it at 3200 K for 4.5 ps, cooled it to 1400 K in 9 ps and then to 100 K, and relaxed it. r²SCAN at 500 eV (PAW, Γ point, dipole correction) then relaxed it for up to 12 steps, towards 0.12 eV/Å. Atoms tagged 0 stayed where the potentials put them, and those tagged 2 moved as one body. The undoped stacks' and crystalline oxides' values were calculated beforehand in the DFT code, with the same PAW files. A threshold shift is the vacuum step of a blank, which is the same stack with a layer of HfO₂, less this stack's.", "check_against_measurements": "This method missed its check: for six elements, differences between mean shifts were 0.32 V off, where 0.25 was allowed and predicting no change gives 0.44. That supports a large change's direction, and not its size. The other quantities are unchecked. No measured shift was compared for Ga. No measured shift was compared for W.", "limits": "There is no silicon channel, gate metal or fixed charge, and the layer was put at the interface by hand. The potentials have no explicit long-range electrostatics. PET-MAD's energies favour large dipoles more than r²SCAN's do, so it probably exaggerates differences between layers. The slab's free faces can set its gap. The melt's height is fixed by an assumed volume for each oxide, which the added thickness mostly repeats.", "note": "This is one small glass. Its step scatters from glass to glass by 0.6 to 1.2 V, depending on the layer, so only the mean of many is a prediction. A state's shares are as the DFT code divides it among the atoms, and another division would give other shares.", "zero_of_the_shifts": "The blank only adds HfO₂ to HfO₂, which should shift nothing, yet its vacuum step lies 0.26 ± 0.05 V from that of the stack with no layer, for an unknown cause. So the zero of these shifts is unsure by about that much, and those from the blank were mostly more negative than the measured ones.", "threshold_shift_of_all_cells_V": {"mean": 0.185, "standard_error": 0.071, "cells": 127, "mean_from_the_stack_with_no_layer": 0.453}, "r2SCAN": {"vacuum_step_hafnia_less_silica_eV": -2.062, "slab_gap_eV": 2.339, "highest_filled_state_shares": {"Si": 0.03, "O": 0.94, "Hf": 0.01, "Ga": 0.02, "W": 0.0}, "lowest_empty_state_shares": {"Si": 0.02, "O": 0.38, "Hf": 0.02, "Ga": 0.0, "W": 0.57}, "threshold_shift_V": -0.021, "largest_force_left_eV_per_angstrom": 0.118, "dopants": {"Ga": {"effective_coordination_number": 3.61, "oxygen_bond_angstrom": 1.844, "share_of_its_oxygens_on_Si": 0.53, "share_of_its_oxygens_on_Hf": 0.37}, "W": {"effective_coordination_number": 4.24, "oxygen_bond_angstrom": 1.815, "share_of_its_oxygens_on_Si": 0.33, "share_of_its_oxygens_on_Hf": 0.56}}, "Si_O_Si_bridges": 41, "oxygens_on_one_Si": 14, "O_O_bonds": 0}, "structure_from_the_learned_potentials": {"cell_angstrom": [10.5, 10.5, 29.0], "elements": "Si Si Si O O Si O Si O O O O O Si O Si O Si O O O Si O O Si O O O O O Si Si Si O Si Si O Si O O O O Si O Si O O O O O Si Si O O O Si Si O O O Si O O Si O O O O O O O O Hf O O O Hf O O O O O O O O O O O Hf Hf O O O O Hf O Hf Hf Hf Hf Hf O O O O Hf O Hf O Hf Hf O O O O Hf O O Hf O Hf Hf Hf O O Hf Hf O Hf Hf O O O O Hf O O O O O O O O O O Ga O O O Ga Ga O O O O O O O O Ga W O O Ga W Ga O", "tags": "10000010011110101010001000001111110011000001101000111111111011110110100012221221221222211111122111212121121212221121112221122111221221211122122111111111111111111111111", "positions_angstrom": [[4.354, 6.475, 11.906], [4.351, 6.326, 8.818], [2.448, 8.462, 7.969], [2.838, 4.144, 6.129], [7.627, 9.33, 5.271], [5.653, 1.527, 7.718], [5.105, 0.772, 9.033], [7.677, 0.293, 5.965], [6.146, 0.677, 6.399], [3.247, 3.112, 14.62], [8.37, 7.094, 12.439], [3.923, 6.193, 10.369], [3.38, 7.631, 12.507], [7.079, 5.138, 6.071], [9.666, 9.443, 12.48], [1.261, 4.443, 6.378], [2.496, 3.819, 10.128], [0.442, 7.311, 6.319], [4.248, 9.63, 10.97], [1.574, 8.473, 6.585], [0.241, 3.421, 5.577], [9.214, 2.897, 5.894], [6.976, 4.888, 12.064], [8.537, 1.519, 5.234], [8.112, 7.9, 5.901], [5.745, 7.101, 8.659], [7.882, 7.853, 7.522], [10.353, 6.924, 7.77], [10.358, 3.483, 10.19], [0.275, 1.324, 11.576], [0.318, 7.226, 9.344], [9.734, 7.872, 12.064], [7.247, 6.347, 11.576], [0.862, 5.886, 10.05], [7.291, 6.694, 8.511], [4.309, 4.074, 6.807], [8.642, 1.095, 13.879], [9.116, 10.083, 13.853], [3.362, 9.729, 8.317], [4.557, 2.524, 7.119], [8.149, 4.062, 5.509], [8.451, 0.153, 7.383], [8.473, 1.536, 8.252], [9.864, 7.898, 10.45], [3.848, 0.008, 9.641], [7.405, 5.312, 7.663], [1.471, 8.361, 9.241], [3.285, 7.091, 7.883], [7.002, 2.208, 8.321], [9.685, 7.836, 5.467], [3.468, 9.24, 12.361], [9.614, 2.202, 10.839], [7.764, 6.438, 10.016], [4.167, 4.995, 12.673], [8.416, 2.596, 11.764], [1.807, 0.948, 11.505], [4.484, 10.059, 15.307], [9.098, 1.203, 9.672], [9.624, 5.846, 15.224], [4.376, 4.826, 8.242], [1.983, 2.803, 13.741], [5.831, 7.124, 11.87], [2.587, 2.202, 12.308], [1.082, 4.344, 9.604], [0.984, 4.418, 7.998], [2.584, 0.933, 10.092], [4.05, 9.81, 13.772], [9.368, 2.627, 7.492], [0.926, 3.948, 13.401], [7.318, 6.586, 5.336], [1.026, 5.926, 5.741], [5.529, 4.662, 5.881], [0.934, 10.032, 19.694], [3.741, 6.456, 21.943], [6.228, 1.209, 23.702], [3.741, 9.955, 21.945], [6.571, 2.964, 19.697], [6.271, 6.456, 21.745], [1.024, 6.452, 21.766], [5.091, 4.691, 20.009], [6.228, 4.707, 23.699], [3.429, 1.202, 23.763], [2.282, 1.01, 19.426], [8.668, 8.204, 23.765], [0.983, 4.702, 23.722], [6.228, 8.212, 23.695], [8.998, 2.949, 21.951], [10.442, 9.739, 14.949], [6.314, 9.917, 19.596], [4.022, 8.066, 18.236], [5.024, 8.213, 20.032], [8.865, 8.039, 16.405], [6.277, 2.922, 14.051], [6.27, 9.963, 21.741], [2.28, 6.453, 23.346], [4.652, 4.856, 16.06], [1.242, 6.618, 19.552], [0.934, 2.875, 19.459], [10.116, 1.2, 22.246], [8.954, 8.228, 18.497], [7.521, 9.954, 23.33], [2.321, 8.552, 19.279], [1.025, 9.954, 21.765], [4.666, 10.072, 18.299], [2.876, 6.225, 18.434], [2.28, 2.951, 23.345], [1.282, 1.46, 14.37], [10.113, 4.7, 22.248], [7.604, 8.11, 19.997], [7.521, 6.453, 23.332], [2.28, 9.953, 23.346], [8.998, 9.952, 21.949], [10.368, 8.159, 20.135], [10.394, 1.223, 20.237], [6.273, 2.952, 21.743], [0.398, 7.657, 15.941], [5.068, 1.282, 20.105], [7.548, 1.174, 19.36], [7.521, 2.95, 23.332], [3.428, 8.203, 23.762], [4.859, 4.705, 22.226], [4.224, 4.724, 17.931], [6.641, 6.257, 19.693], [1.025, 2.947, 21.763], [3.744, 2.954, 21.947], [6.956, 8.836, 15.924], [3.916, 1.462, 18.408], [7.188, 9.259, 17.879], [4.858, 8.207, 22.224], [4.861, 1.205, 22.226], [3.369, 0.56, 16.034], [0.984, 8.204, 23.723], [8.667, 4.7, 23.763], [0.482, 4.798, 19.96], [10.114, 8.203, 22.248], [5.395, 6.52, 18.101], [5.955, 0.214, 15.349], [6.772, 6.766, 15.46], [0.985, 1.205, 23.723], [8.671, 1.2, 23.764], [7.669, 4.552, 19.84], [8.998, 6.452, 21.953], [3.427, 4.704, 23.761], [1.89, 9.003, 16.374], [0.229, 7.108, 17.86], [0.658, 5.626, 13.92], [2.741, 3.278, 18.367], [8.084, 6.284, 18.041], [7.593, 4.188, 16.232], [4.797, 4.034, 14.482], [8.965, 1.261, 18.066], [9.856, 10.04, 18.364], [1.638, 6.364, 15.25], [5.267, 2.601, 11.293], [0.376, 7.137, 12.947], [2.042, 10.023, 12.253], [8.104, 1.037, 16.514], [4.758, 8.658, 16.131], [9.939, 2.789, 18.253], [3.778, 3.529, 11.315], [8.085, 5.833, 16.234], [5.353, 2.898, 18.043], [7.878, 9.164, 14.271], [6.766, 3.116, 12.154], [1.445, 0.202, 15.725], [7.301, 1.659, 15.035], [0.938, 1.059, 17.075]]}, "structure_after_r2SCAN": {"cell_angstrom": [10.5, 10.5, 29.0], "elements": "Si Si Si O O Si O Si O O O O O Si O Si O Si O O O Si O O Si O O O O O Si Si Si O Si Si O Si O O O O Si O Si O O O O O Si Si O O O Si Si O O O Si O O Si O O O O O O O O Hf O O O Hf O O O O O O O O O O O Hf Hf O O O O Hf O Hf Hf Hf Hf Hf O O O O Hf O Hf O Hf Hf O O O O Hf O O Hf O Hf Hf Hf O O Hf Hf O Hf Hf O O O O Hf O O O O O O O O O O Ga O O O Ga Ga O O O O O O O O Ga W O O Ga W Ga O", "tags": "10000010011110101010001000001111110011000001101000111111111011110110100012221221221222211111122111212121121212221121112221122111221221211122122111111111111111111111111", "positions_angstrom": [[4.303, 6.593, 11.891], [4.351, 6.326, 8.818], [2.448, 8.462, 7.969], [2.838, 4.144, 6.129], [7.627, 9.33, 5.271], [5.653, 1.527, 7.718], [5.106, 0.792, 9.037], [7.677, 0.293, 5.965], [6.146, 0.677, 6.399], [3.295, 3.304, 14.638], [8.232, 7.629, 12.307], [3.881, 6.169, 10.371], [3.318, 7.762, 12.43], [7.079, 5.138, 6.071], [9.78, 9.739, 12.418], [1.261, 4.443, 6.378], [2.269, 3.883, 10.234], [0.442, 7.311, 6.319], [4.216, 9.72, 10.946], [1.574, 8.473, 6.585], [0.241, 3.421, 5.577], [9.214, 2.897, 5.894], [7.371, 5.155, 12.343], [8.537, 1.519, 5.234], [8.112, 7.9, 5.901], [5.745, 7.101, 8.659], [7.882, 7.853, 7.522], [10.353, 6.924, 7.77], [10.112, 3.642, 10.123], [0.315, 1.618, 11.554], [0.255, 7.327, 9.325], [9.693, 8.186, 11.926], [7.298, 6.546, 11.599], [0.69, 5.974, 10.065], [7.291, 6.694, 8.511], [4.309, 4.074, 6.807], [8.907, 1.434, 13.946], [9.286, 10.392, 13.81], [3.362, 9.729, 8.317], [4.557, 2.524, 7.119], [8.149, 4.062, 5.509], [8.451, 0.153, 7.383], [8.473, 1.536, 8.252], [9.772, 8.149, 10.302], [3.812, 0.072, 9.609], [7.405, 5.312, 7.663], [1.491, 8.366, 9.251], [3.285, 7.091, 7.883], [7.002, 2.208, 8.321], [9.685, 7.836, 5.467], [3.396, 9.376, 12.312], [9.533, 2.295, 10.803], [7.763, 6.435, 10.023], [4.139, 5.169, 12.722], [8.247, 2.534, 11.678], [1.831, 1.175, 11.477], [4.516, 10.316, 15.178], [9.146, 1.212, 9.658], [9.646, 6.255, 15.193], [4.376, 4.826, 8.242], [2.033, 3.043, 13.733], [5.794, 7.158, 11.798], [2.663, 2.37, 12.327], [0.912, 4.439, 9.603], [0.984, 4.418, 7.998], [2.602, 1.068, 10.058], [3.994, 9.92, 13.716], [9.368, 2.627, 7.492], [1.02, 4.232, 13.401], [7.318, 6.586, 5.336], [1.026, 5.926, 5.741], [5.529, 4.662, 5.881], [0.909, 10.397, 19.667], [3.702, 6.811, 21.915], [6.189, 1.564, 23.674], [3.702, 10.31, 21.917], [6.536, 3.328, 19.674], [6.232, 6.811, 21.717], [0.984, 6.807, 21.738], [5.045, 5.046, 19.984], [6.188, 5.062, 23.671], [3.39, 1.557, 23.735], [2.256, 1.394, 19.498], [8.629, 8.558, 23.737], [0.944, 5.057, 23.694], [6.189, 8.567, 23.667], [8.958, 3.304, 21.923], [10.586, 9.962, 14.908], [6.271, 10.26, 19.566], [3.969, 8.426, 18.175], [4.993, 8.554, 19.987], [8.899, 8.418, 16.402], [6.279, 3.148, 13.974], [6.231, 10.318, 21.713], [2.241, 6.808, 23.318], [4.648, 5.144, 16.015], [1.226, 6.967, 19.532], [0.862, 3.219, 19.386], [10.076, 1.555, 22.218], [8.937, 8.549, 18.502], [7.482, 10.309, 23.302], [2.291, 8.898, 19.285], [0.986, 10.309, 21.737], [4.617, 10.444, 18.281], [2.828, 6.579, 18.381], [2.24, 3.306, 23.317], [1.3, 1.725, 14.391], [10.073, 5.055, 22.22], [7.581, 8.448, 20.005], [7.482, 6.808, 23.304], [2.241, 10.308, 23.318], [8.958, 10.306, 21.921], [10.344, 8.518, 20.113], [10.335, 1.574, 20.199], [6.233, 3.307, 21.715], [0.423, 7.97, 15.95], [5.036, 1.65, 20.094], [7.496, 1.524, 19.3], [7.481, 3.305, 23.304], [3.389, 8.558, 23.734], [4.82, 5.06, 22.198], [4.178, 5.068, 17.88], [6.571, 6.633, 19.651], [0.986, 3.302, 21.735], [3.704, 3.309, 21.919], [7.036, 9.299, 15.898], [3.871, 1.827, 18.446], [7.157, 9.566, 17.894], [4.819, 8.562, 22.196], [4.821, 1.56, 22.198], [3.422, 0.83, 15.898], [0.945, 8.559, 23.695], [8.628, 5.055, 23.735], [0.442, 5.133, 19.924], [10.074, 8.558, 22.22], [5.326, 6.866, 18.057], [5.961, 0.504, 15.074], [6.795, 7.226, 15.402], [0.945, 1.56, 23.695], [8.631, 1.554, 23.736], [7.615, 4.926, 19.802], [8.959, 6.807, 21.925], [3.388, 5.059, 23.733], [1.949, 9.283, 16.478], [0.192, 7.389, 17.866], [0.665, 5.938, 13.825], [2.68, 3.63, 18.322], [8.015, 6.656, 17.988], [7.575, 4.603, 16.102], [4.813, 4.269, 14.462], [8.891, 1.544, 17.982], [9.824, 10.371, 18.325], [1.648, 6.774, 15.094], [5.336, 3.165, 11.075], [0.29, 7.288, 12.691], [2.014, 10.227, 12.21], [7.949, 1.201, 16.467], [4.827, 9.02, 16.123], [9.886, 3.066, 18.144], [3.718, 3.8, 11.232], [8.068, 6.244, 16.168], [5.304, 3.254, 18.038], [8.017, 9.538, 14.249], [6.791, 3.463, 12.102], [1.543, 0.473, 15.734], [7.37, 1.898, 14.884], [1.055, 1.336, 17.111]]}, "run_times": ["melt and quench of 2 cells with the learned potential PET-MAD, 64 runs (167 atoms): 2,090 to 6,713 s each on 4 vCPUs (AMD EPYC, Intel Xeon).", "r²SCAN relaxation, 127 runs (167 atoms): 114 to 1,337 s each on 16 vCPUs (AMD EPYC, Intel Xeon).", "HSE06 single point, 4 runs (167 atoms): 432 to 1,443 s each on 16 vCPUs (AMD EPYC, Intel Xeon)."]}